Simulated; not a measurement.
{"formula": "LuBiO3", "space_group": "C2/c", "property": "Seebeck coefficient against doping and temperature", "of": {"carriers": "electrons"}, "method": {"name": "Boltzmann equation at a constant relaxation time, on r²SCAN's bands with spin–orbit coupling", "program": "The DFT code and BoltzTraP2 26.3.1", "known_error": "In our only tests with gaps over 1 eV in r²SCAN, on three oxides and TiCoSb, whose gaps reach 2.2 eV, it fell short of all 14 measured coefficients, typically by a third. Our checks add no k-points between the lines that a note describes, so a value can occasionally be off by several times what they show, above all where many bands cross near an edge, as in a supercell."}, "notes": ["Each mass is that of one parabolic band with as many electrons and the same conductivity or Seebeck coefficient.", "The values without an axis are for grains of all orientations side by side. In so low a symmetry the axes are the conductivity's principal ones, which are found anew at each doping and temperature.", "While one sign of carrier conducts, the coefficient depends on how the relaxation time changes with energy, and not on its length. The second set of values has scattering in proportion to the density of states, which in doped crystals missed measurements by more, nearly always falling short, and sometimes had the wrong sign.", "Doping only moves the Fermi level in the static crystal's bands, which is crude at 10²¹ per cm³. Phonon drag and polarons are left out, and whether the crystal can be so doped or so heated isn't calculated.", "The remaining notes are on the crystal's structure and ground state.", "With spin–orbit coupling a gap in r²SCAN is usually too narrow, so it needn't be nearer the real one than the gap without."], "values": {"net_doping_per_cm3": [1e+18, 1e+19, 1e+20, 1e+21], "seebeck_coefficient_microvolt_per_K": {"300 K": [-460, -266, -102, -46], "600 K": [-563, -366, -187, -79], "900 K": [-634, -437, -250, -105]}, "seebeck_coefficient_with_scattering_by_density_of_states_microvolt_per_K": {"300 K": [-411, -218, -64, 2], "600 K": [-496, -300, -117, -5], "900 K": [-550, -353, -163, -23]}, "seebeck_coefficient_by_axis_microvolt_per_K": {"best conducting": {"300 K": [-460, -266, -102, -48], "600 K": [-562, -365, -185, -86], "900 K": [-635, -438, -251, -114]}, "second": {"300 K": [-458, -264, -100, -51], "600 K": [-562, -366, -187, -79], "900 K": [-635, -438, -250, -102]}, "third": {"300 K": [-462, -268, -105, -36], "600 K": [-565, -369, -188, -64], "900 K": [-633, -436, -246, -89]}}, "conductivity_over_relaxation_time_1e18_per_ohm_m_s": {"300 K": [0.036, 0.36, 3.4, 26], "600 K": [0.033, 0.33, 3.2, 24], "900 K": [0.029, 0.29, 2.8, 22]}, "conductivity_over_relaxation_time_by_axis_1e18_per_ohm_m_s": {"best conducting": {"300 K": [0.052, 0.52, 4.9, 37], "600 K": [0.047, 0.47, 4.5, 34], "900 K": [0.042, 0.42, 4.0, 32]}, "second": {"300 K": [0.033, 0.32, 3.0, 25], "600 K": [0.03, 0.29, 2.8, 22], "900 K": [0.026, 0.26, 2.5, 19]}, "third": {"300 K": [0.025, 0.25, 2.4, 18], "600 K": [0.023, 0.23, 2.2, 16], "900 K": [0.021, 0.2, 2.0, 14]}}, "fermi_level_above_the_conduction_band_bottom_eV": {"300 K": [-0.07, -0.01, 0.09, 0.32], "600 K": [-0.2, -0.08, 0.06, 0.3], "900 K": [-0.37, -0.19, 0.01, 0.28]}, "conductivity_mass_in_electron_masses": {"300 K": [0.77, 0.78, 0.83, 1.1], "600 K": [0.84, 0.85, 0.89, 1.2], "900 K": [0.96, 0.96, 1.0, 1.3]}, "seebeck_mass_in_electron_masses": {"300 K": [0.77, 0.77, 0.8, 1.6], "600 K": [0.86, 0.86, 0.92, 1.4], "900 K": [0.99, 1.0, 1.0, 1.3]}, "highest_power_factor_over_relaxation_time_1e10_W_per_m_K2_s": {"300 K": 5.9, "600 K": 16, "900 K": 26}, "doping_at_that_power_factor_per_cm3": {"300 K": 8e+20, "600 K": 7e+20, "900 K": 6e+20}, "seebeck_coefficient_at_that_power_factor_microvolt_per_K": {"300 K": -52, "600 K": -95, "900 K": -135}, "with_a_coefficient_of_at_least_100_microvolt_per_K": {"highest_power_factor_over_relaxation_time_1e10_W_per_m_K2_s": {"300 K": 3.7, "600 K": 16}, "doping_at_that_power_factor_per_cm3": {"300 K": 6e+19, "600 K": 6e+20}, "seebeck_coefficient_at_that_power_factor_microvolt_per_K": {"300 K": -134, "600 K": -101}}, "gap_of_these_bands_eV": 3.02}, "structure": {"cell": {"a": 10.25, "b": 6.096, "c": 10.459, "beta": 108.45}, "sites": [["Lu", "4c", 0.25, 0.25, 0], ["Lu", "4e", 0, 0.2497, 0.25], ["Bi", "8f", 0.1362, 0.1689, 0.6347], ["O", "8f", 0.0774, 0.1713, 0.0792], ["O", "8f", 0.1489, 0.0356, 0.8274], ["O", "8f", 0.1673, 0.4593, 0.368]], "relaxed_in": "r²SCAN", "starting_structure": "a calculated one from the Alexandria database"}, "ground_state": {"method": "r²SCAN", "program": "dft", "energy_above_hull_meV_per_atom": 31, "magnetic_order": "none"}, "notes_on_the_results": {"notes": ["The bands have a gap of 3.02 eV, against a gap of 3.33 eV without spin–orbit coupling.", "Within 0.3 eV of their bottom, the conduction bands have minima at the zone-boundary point k = (1, 0, 0) (one valley) and at the zone-boundary point k = (0.5, 0.5, −0.5) (2 valleys, 0.23 eV higher). Here k is in the reciprocal axes of the conventional cell. Valleys with a barrier of under 15 meV between them count as one. Where two bands cross, the interpolation can make the crossing look like a valley.", "The sums count the calculated bands' states within 1.2 eV of the band edges, with BoltzTraP2's limit on the Fermi function's argument (fd._FD_XMAX) set to 60. For the second set, our script finds the mean squared velocity at each energy in bins of 0.005 meV, on up to eight randomly shifted k-meshes.", "BoltzTraP2 interpolated the bands from 828 k-points that symmetry leaves distinct, and misses further points near the edges by about 1 meV. The crystal's lattice planes lie up to 9.9 Å apart, so each k-point near a band edge was put on a line of 16 across the zone, at right angles to those planes. As a check, the sums were repeated with lines of half as many, and with a Fourier series that is smoother from one line to the next, each time with other random shifts. That changes the given tables of Seebeck coefficients and conductivities by 1% or less, with a coefficient's size taken as at least 86 μV/K and at most 500.", "The highest power factor is sought among the dopings of 10¹⁷ to 10²¹ per cm³ that give the coefficient the carriers' own sign, and leave the Fermi level within 0.5 eV of the gap. At 300 and 600 K its coefficient is under 100 μV/K in size, so the carriers' own conduction of heat would leave a poor thermoelectric.", "The remaining notes are on the crystal's structure and ground state.", "The crystal's relaxation began in space group Cc with 20 atoms in the primitive cell, and ended within 0.03 Å of the higher symmetry of space group C2/c.", "Without spin–orbit coupling, a wide gap in r²SCAN of an oxide of Bi is typically within about 10% of the measured edge of absorption."]}, "run_times": {"this_property": ["r²SCAN+SOC single point with band energies, 3 runs (20 atoms, 32 k-points): from 54 s (bands at 39 k-points) to 2.8 min (bands at 118 k-points) on 16 vCPUs (Intel Xeon), summing to 4.8 min.", "r²SCAN+SOC single point with band energies, 4 runs (20 atoms, 32 k-points): from 2.7 min to 8.1 min (both of those: bands at 172 k-points) on 16 vCPUs (Intel Xeon), summing to 24 min.", "BoltzTraP2, band interpolation and Boltzmann transport, 3 runs (20 atoms, 27 bands): from 34 s (419 irreducible k-points) to 42 s (828 irreducible k-points) on 4 vCPUs (Intel Xeon), summing to 1.9 min.", "BoltzTraP2, band interpolation and search for valleys (20 atoms, 27 bands, 147 irreducible k-points): 3 s on 4 vCPUs (AMD EPYC).", "Together these used 7.8 vCPU-hours."]}}